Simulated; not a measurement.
{"material": "amorphous Ge₂₆Te₄₉S₂₅", "nominal_atomic_percent": {"Ge": 26.0, "S": 25.0, "Te": 49.0}, "how_its_cells_were_made": "A learned potential (a NEP) cooled 6 melts of about 100 atoms (starting temperature 1200 K) at 0.7 K/ps, under 0.3 GPa, and another, PET-MAD, annealed them. VASP, in r²SCAN+rVV10 without spin, then relaxed each glass's atoms and volume at 0 K. The melts were cooled under a load, which was chosen to bring six trial glasses near their measured densities. So fast a quench leaves more disorder than a real glass has, and the composition may really crystallise or unmix.", "cell": "Number 4 of 6. One cell's values scatter about the glass's.", "atoms_in_the_cell": {"Ge": 26, "S": 25, "Te": 49}, "structure": {"method": "A learned potential's quench, last relaxed in r²SCAN+rVV10 by our DFT code.", "cubic_cell_side_angstrom": 14.955, "positions_angstrom": {"Ge": [[0.61, 11.18, 2.35], [10.56, 13.37, 0.21], [1.47, 13.47, 4.75], [9.77, 8.6, 2.1], [14.01, 1.28, 10.16], [2.09, 6.07, 13.19], [11.31, 6.38, 10.37], [11.75, 1.31, 2.31], [3.03, 5.05, 1.24], [3.94, 0.43, 7.61], [14.47, 5.37, 0.91], [8.1, 5.86, 9.62], [7.18, 6.3, 1.45], [12.41, 3.68, 6.22], [13.53, 3.86, 3.91], [14.16, 7.79, 8.62], [8.81, 14.31, 3.53], [9.22, 5.21, 6.72], [12.03, 4.52, 8.77], [12.67, 10.37, 0.48], [13.63, 4.84, 12.45], [9.21, 2.69, 4.46], [9.27, 12.55, 11.61], [2.14, 2.02, 4.82], [6.28, 14.1, 10.37], [2.35, 7.83, 9.96]], "S": [[1.14, 3.86, 1.15], [13.3, 5.81, 2.73], [14.6, 12.62, 3.78], [10.05, 11.85, 13.61], [8.21, 7.02, 7.63], [13.04, 4.3, 14.53], [0.85, 4.74, 11.88], [12.71, 6.83, 12.09], [14.04, 9.56, 2.11], [11.63, 12.0, 1.65], [7.67, 1.05, 4.45], [10.61, 2.22, 6.08], [9.29, 6.84, 11.23], [3.81, 2.28, 6.36], [7.96, 4.47, 5.0], [8.08, 14.49, 11.68], [3.81, 4.92, 14.09], [9.16, 6.48, 2.5], [0.3, 8.65, 10.36], [10.28, 3.0, 2.5], [13.82, 2.06, 2.54], [0.63, 0.49, 5.37], [11.28, 5.81, 6.18], [14.22, 5.59, 8.57], [3.26, 7.56, 12.01]], "Te": [[7.21, 7.93, 14.4], [12.92, 0.41, 7.95], [2.17, 12.05, 6.93], [4.99, 6.4, 7.56], [9.07, 3.62, 8.78], [11.99, 0.54, 14.76], [14.19, 14.3, 11.88], [10.47, 0.34, 9.16], [3.2, 1.43, 2.52], [7.64, 9.94, 1.32], [2.37, 5.86, 8.25], [3.08, 7.57, 1.77], [14.7, 8.86, 6.32], [7.27, 3.25, 11.98], [8.98, 4.02, 13.94], [1.0, 4.3, 4.96], [5.9, 5.4, 10.91], [14.22, 11.05, 13.46], [11.68, 8.67, 8.98], [12.23, 3.0, 11.18], [0.52, 1.09, 13.59], [6.49, 12.23, 8.57], [7.63, 10.55, 11.13], [1.77, 14.49, 8.74], [4.03, 9.76, 9.38], [5.23, 13.51, 6.34], [5.42, 6.96, 3.32], [7.67, 11.96, 3.99], [4.56, 3.99, 3.09], [4.51, 8.98, 6.79], [5.6, 1.43, 9.39], [11.32, 8.23, 0.03], [2.85, 10.51, 3.49], [0.58, 7.51, 14.76], [7.0, 3.74, 0.95], [4.28, 13.37, 12.14], [3.47, 13.26, 3.06], [5.7, 11.04, 12.99], [2.88, 1.5, 12.22], [8.25, 14.34, 1.0], [1.39, 2.31, 9.61], [14.44, 11.37, 7.38], [4.84, 0.27, 14.07], [11.34, 14.32, 4.01], [1.04, 12.47, 0.15], [8.88, 10.2, 5.71], [11.05, 9.42, 4.24], [11.59, 9.97, 11.42], [11.28, 12.63, 10.0]]}}, "density": {"method": "The volume that VASP's r²SCAN+rVV10 gave after the learned potential's quench.", "known_error": "It was about 4% under the measured density in 32 chalcogenide glasses and films.", "g_per_cm3": 4.44}, "thermal_conductivity": {"method": "Calculated by the harmonic theory of Allen and Feldman, in r²SCAN+rVV10 without spin, by our plane-wave PAW DFT code. That relaxed the cell's atoms again at its volume, to 0.003 eV/Å, and found its force constants by perturbation theory, at 300 eV and Γ. They were interpolated to 4×4×4 wavevectors, with the long-ranged forces of the Born charges. A mode's diffusivity sums its couplings to the others by the heat flux, and we gave that sum's delta function a Gaussian's standard deviation of 0.39 meV, which is four spacings of the lower half of the modes. The modes have Bose–Einstein statistics, and the structure is frozen at every temperature. Anharmonicity, the long free paths of sound waves, any electrons' heat and a film's interfaces are left out.", "known_error": "It usually reads low, and it failed its check on changes. For about 35 chalcogenide glasses and films at room temperature, it gave a median of about 0.75 of the measured value, and 0.6 to 1.15 for eight in ten. Most bulk selenides read about 0.7, as did Ge₂Sb₂Te₅, the best-measured film, while one laboratory's films and two Te-rich glasses mostly read high. It followed the changes among bulk Ge–Ga–Se glasses, but among like tellurides it did worse than assuming none. Other temperatures are unchecked, and many such glasses soften or crystallise below 600 K.", "at_300_k_w_per_m_k": 0.115, "along_x_y_and_z_at_300_k_w_per_m_k": [0.106, 0.114, 0.127], "by_temperature_w_per_m_k": {"100 K": 0.104, "150 K": 0.11, "200 K": 0.113, "250 K": 0.114, "300 K": 0.115, "400 K": 0.116, "500 K": 0.117, "600 K": 0.117}}, "dielectric_response": {"method": "Perturbation theory in r²SCAN+rVV10 by our DFT code, on one shifted k-point, with the ions' part from the harmonic modes at Γ. One soft mode can dominate that part in a cell.", "known_error": "These weren't checked against measurements, and defect levels in a quenched cell's gap can inflate them. In 99 chalcogenide cells the electronic constant was a median 6% above that of a method in VASP, and the static one 9%. In this cell, the program warned that the k-points may be too few for this response.", "electronic_dielectric_constant": 9.17, "static_dielectric_constant": 14.4, "mean_born_charges_e": {"Ge": 2.43, "S": -1.9, "Te": -0.32}}, "run_times": ["r²SCAN+rVV10 relaxation, perturbation theory with a field and Allen–Feldman sums in our DFT code (100 atoms): 999 s on 16 vCPUs (AMD EPYC)."]}